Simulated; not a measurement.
{"material": "amorphous SiO₂/largely crystalline HfO₂ with an oxide layer of Dy, at 10.9×10¹⁴ cations/cm²", "family": "thinner and thicker dipole layers between amorphous silica and largely crystalline hafnia", "design": {"dopant": "Dy", "codopant": null, "share": 50, "cations": 12}, "added_cations_1e14_per_cm2": {"Dy": 10.88}, "method": "Learned potentials made this structure. NEP89 quenched the two films, and PET-MAD relaxed them, and then, with every mass set to 25 u, melted the middle of the stack at 5000 K, held it at 3200 K for 4.5 ps, cooled it to 1400 K in 9 ps and then to 100 K, and relaxed it. r²SCAN in our DFT code at 500 eV (PAW, Γ point, dipole correction) then relaxed it for up to 12 steps, towards 0.12 eV/Å. Atoms tagged 0 stayed where the potentials put them, and those tagged 2 moved as one body. The undoped stacks' and crystalline oxides' values were calculated beforehand in our DFT code, with the same PAW files. A threshold shift is the vacuum step of a blank, which is the same stack with a layer of HfO₂, less this stack's. The learned potential is poor for open 4f shells, so it melted Y in place of Dy, and only the DFT relaxation tells the two apart. There Dy is trivalent, with its 4f electrons held in the core, so their levels are left out of the gap. The blank's layer has as many cations as this one. What HSE06 adds to the blank is taken from a blank with eight. No cell was tested for whether bonds still join the silica to the hafnia.", "check_against_measurements": "At this dose the method failed its check. With La, Al and Y, mean shifts from the blank were 0.37 V off, where predicting no shift gives 0.29, though the three came out in the measured order. From the stack with no layer, which wasn't the check's zero, they were 0.20 V off. The measured values were interpolated or scaled from other doses, and the other elements and quantities are unchecked at this one. Measured with Dy alone, in other stacks: about −0.25 V from a 1 nm cap, of which an unknown share reached the interface (Van Elshocht et al., Journal of Vacuum Science and Technology B 27, 209, 2009).", "limits": "There is no silicon channel, gate metal or fixed charge, and the layer was put at the interface by hand. The potentials have no explicit long-range electrostatics. PET-MAD's energies favour large dipoles more than r²SCAN's do, so it probably exaggerates differences between layers. The slab's free faces can set its gap. The melt's height is fixed by an assumed volume for each oxide, which the added thickness mostly repeats.", "note": "This is one small glass. Its step scatters from glass to glass by 0.6 to 1.2 V, depending on the layer, so only the mean of many is a prediction. A state's shares are as our DFT code divides it among the atoms, and another division would give other shares.", "caution": "Some of these results are doubtful; see the notes after them.", "zero_of_the_shifts": "The blank only adds HfO₂ to HfO₂, which should shift nothing, yet its vacuum step lies 0.41 ± 0.05 V from that of the stack with no layer, for an unknown cause. So the zero of these shifts is unsure by about that much, and those from the blank were mostly more negative than the measured ones.", "threshold_shift_of_all_cells_V": {"mean": -0.648, "standard_error": 0.07, "cells": 127, "mean_from_the_stack_with_no_layer": -0.243}, "r2SCAN": {"vacuum_step_hafnia_less_silica_eV": -2.212, "slab_gap_eV": 3.426, "highest_filled_state_shares": {"O": 0.95, "Si": 0.04, "Hf": 0.0, "Dy": 0.01}, "lowest_empty_state_shares": {"O": 0.39, "Si": 0.0, "Hf": 0.61, "Dy": 0.0}, "threshold_shift_V": 0.403, "largest_force_left_eV_per_angstrom": 0.602, "dopants": {"Dy": {"effective_coordination_number": 5.57, "oxygen_bond_angstrom": 2.294, "share_of_its_oxygens_on_Si": 0.38, "share_of_its_oxygens_on_Hf": 0.55}}, "Si_O_Si_bridges": 41, "oxygens_on_one_Si": 14, "O_O_bonds": 0}, "structure_from_the_learned_potentials": {"cell_angstrom": [10.5, 10.5, 31.0], "elements": "O Si Si Si O O O Si O O O Si Si O Si O Si Si Si O Si O O Si O O O Si Si O O O O O Si O O Si O O Si O O O O Si O O Si O O O O Si O Si O O O Si Si O O Si O O O O O O O O Hf O O Hf O O O O Hf O O Hf Hf O Hf O O O Hf O Hf O O O O O Hf O Hf O O O Hf O O Hf O O Hf Hf O O Hf O O O O Hf Hf O O O O Hf O Hf O O Hf O O O Hf O O O Hf O Hf O O Hf O Dy Dy O Dy O O Dy O O Dy Dy O O Dy Dy O O O O Dy Dy O Dy O O O Dy O O", "tags": "111000111110010001101110010110011100010110000011001010110000011100100001212122111212211222111112212121112212111121222211221111222212112222221121111111111111111111111111111111", "positions_angstrom": [[3.348, 5.259, 14.846], [4.305, 4.414, 11.709], [6.498, 7.242, 9.371], [1.159, 3.825, 6.259], [6.919, 7.622, 6.274], [6.469, 1.469, 6.496], [10.196, 4.375, 10.358], [9.662, 4.22, 11.926], [10.328, 0.401, 13.103], [8.001, 0.422, 11.517], [3.304, 5.615, 12.215], [8.874, 3.632, 6.584], [10.361, 4.846, 8.76], [0.145, 4.579, 13.196], [3.841, 4.795, 6.063], [1.033, 4.197, 7.846], [7.846, 0.888, 7.173], [7.1, 1.011, 10.22], [4.58, 9.468, 10.238], [4.77, 3.497, 5.664], [7.041, 5.916, 11.796], [10.224, 0.923, 10.458], [2.047, 7.466, 13.781], [8.081, 8.376, 7.158], [1.217, 0.791, 8.496], [6.683, 7.412, 12.377], [1.856, 8.238, 7.676], [0.121, 4.164, 14.814], [0.722, 10.371, 9.748], [8.982, 2.022, 6.878], [10.392, 9.069, 9.128], [8.407, 5.217, 12.263], [7.242, 6.125, 10.212], [6.019, 9.653, 13.633], [2.26, 1.358, 7.393], [3.602, 4.779, 7.662], [3.718, 9.927, 8.886], [9.486, 1.071, 11.87], [2.317, 4.683, 5.47], [6.578, 2.386, 10.797], [2.158, 0.022, 16.758], [7.567, 8.204, 8.718], [1.594, 2.268, 6.244], [10.159, 4.002, 5.633], [4.715, 6.122, 5.741], [6.066, 3.047, 6.547], [4.212, 9.097, 11.861], [5.679, 0.136, 10.435], [0.318, 7.854, 8.152], [0.245, 6.421, 8.925], [4.578, 7.378, 13.839], [8.157, 9.908, 6.617], [0.155, 5.498, 15.793], [4.162, 3.597, 8.604], [9.269, 2.659, 12.163], [5.443, 8.358, 12.884], [7.372, 3.883, 6.022], [3.384, 2.216, 8.205], [7.768, 0.681, 8.759], [3.17, 9.232, 7.51], [5.41, 7.195, 6.751], [4.043, 4.062, 10.144], [5.789, 4.961, 12.055], [3.268, 6.387, 13.653], [5.585, 6.609, 8.266], [2.811, 0.039, 6.616], [1.79, 9.908, 10.858], [9.612, 7.793, 7.031], [8.996, 4.578, 7.907], [4.389, 8.449, 6.819], [5.712, 3.369, 8.119], [5.367, 8.088, 10.107], [4.19, 0.092, 25.101], [2.95, 7.229, 20.047], [5.662, 0.093, 23.716], [5.87, 10.446, 21.314], [2.897, 8.85, 25.473], [8.182, 7.091, 23.522], [4.64, 10.459, 19.721], [6.679, 1.924, 21.841], [1.966, 5.165, 19.794], [8.185, 3.592, 23.523], [10.356, 10.4, 19.532], [4.19, 3.593, 25.104], [6.774, 5.345, 24.008], [4.243, 9.092, 21.765], [3.974, 5.206, 16.881], [5.657, 7.094, 23.714], [0.091, 1.842, 25.524], [0.09, 8.844, 25.526], [9.751, 5.766, 17.972], [2.474, 1.406, 19.492], [9.572, 3.868, 21.704], [9.328, 1.898, 20.997], [0.902, 3.939, 20.929], [2.936, 0.094, 23.515], [5.338, 8.841, 25.529], [1.461, 9.374, 21.576], [9.442, 3.592, 25.104], [8.86, 1.919, 18.268], [1.523, 5.347, 24.002], [1.271, 1.456, 21.921], [7.445, 0.117, 20.06], [9.447, 5.755, 21.939], [1.527, 1.844, 24.001], [0.406, 7.096, 23.711], [5.689, 7.112, 20.028], [6.777, 1.843, 24.009], [6.275, 5.341, 21.907], [8.234, 4.081, 20.204], [8.262, 7.258, 21.368], [6.732, 5.411, 19.177], [5.662, 3.594, 23.717], [5.508, 6.094, 17.685], [1.526, 8.845, 23.999], [0.411, 0.094, 23.71], [0.088, 5.344, 25.527], [5.335, 5.344, 25.53], [4.775, 3.387, 16.488], [4.963, 3.626, 21.659], [9.44, 7.093, 25.104], [8.188, 0.087, 23.523], [8.271, 6.69, 19.391], [4.245, 1.736, 21.738], [6.241, 9.196, 17.371], [2.886, 0.36, 21.182], [2.934, 3.595, 23.52], [9.444, 0.09, 25.103], [8.148, 5.345, 25.477], [8.151, 1.845, 25.478], [10.14, 0.074, 21.524], [2.894, 5.349, 25.473], [3.217, 4.257, 18.476], [3.614, 0.773, 16.514], [6.775, 8.843, 24.007], [2.93, 7.102, 23.518], [0.409, 3.595, 23.711], [2.898, 1.846, 25.472], [4.187, 7.095, 25.102], [5.338, 1.843, 25.53], [4.376, 7.094, 21.51], [6.406, 1.603, 17.98], [8.148, 8.842, 25.48], [7.535, 2.193, 19.778], [10.221, 7.731, 17.456], [5.899, 10.484, 15.647], [10.221, 1.192, 15.222], [9.298, 3.241, 15.215], [0.969, 8.453, 19.477], [8.198, 0.536, 15.981], [7.919, 4.768, 17.604], [4.527, 8.249, 18.386], [6.054, 1.924, 14.65], [3.591, 5.062, 21.29], [7.381, 2.827, 16.378], [4.277, 2.066, 18.384], [0.423, 6.409, 19.589], [2.362, 9.337, 17.854], [8.194, 10.167, 18.042], [2.127, 9.772, 12.993], [0.534, 4.277, 18.324], [1.307, 3.022, 14.963], [0.973, 1.088, 17.088], [4.127, 3.108, 12.625], [1.289, 7.539, 15.931], [5.564, 1.359, 12.597], [1.526, 9.828, 15.365], [0.45, 2.156, 19.06], [3.546, 0.736, 13.603], [5.717, 3.524, 19.761], [9.549, 8.644, 21.308], [3.516, 2.641, 14.726], [6.842, 8.729, 21.958], [2.963, 6.935, 17.106]]}, "structure_after_r2SCAN": {"cell_angstrom": [10.5, 10.5, 31.0], "elements": "O Si Si Si O O O Si O O O Si Si O Si O Si Si Si O Si O O Si O O O Si Si O O O O O Si O O Si O O Si O O O O Si O O Si O O O O Si O Si O O O Si Si O O Si O O O O O O O O Hf O O Hf O O O O Hf O O Hf Hf O Hf O O O Hf O Hf O O O O O Hf O Hf O O O Hf O O Hf O O Hf Hf O O Hf O O O O Hf Hf O O O O Hf O Hf O O Hf O O O Hf O O O Hf O Hf O O Hf O Dy Dy O Dy O O Dy O O Dy Dy O O Dy Dy O O O O Dy Dy O Dy O O O Dy O O", "tags": "111000111110010001101110010110011100010110000011001010110000011100100001212122111212211222111112212121112212111121222211221111222212112222221121111111111111111111111111111111", "positions_angstrom": [[3.041, 5.322, 14.714], [4.184, 4.475, 11.669], [6.49, 7.252, 9.37], [1.159, 3.825, 6.259], [6.919, 7.622, 6.274], [6.469, 1.469, 6.496], [10.141, 4.394, 10.337], [9.552, 4.238, 11.866], [10.27, 0.444, 12.974], [7.947, 0.419, 11.462], [3.195, 5.712, 12.109], [8.874, 3.632, 6.584], [10.361, 4.846, 8.76], [0.059, 4.6, 13.1], [3.841, 4.795, 6.063], [1.033, 4.197, 7.846], [7.846, 0.888, 7.173], [7.031, 1.004, 10.19], [4.545, 9.443, 10.228], [4.77, 3.497, 5.664], [6.93, 5.925, 11.825], [10.159, 0.968, 10.363], [1.817, 7.505, 13.681], [8.081, 8.376, 7.158], [1.217, 0.791, 8.496], [6.545, 7.397, 12.454], [1.856, 8.238, 7.676], [-0.122, 4.21, 14.698], [0.671, 10.395, 9.713], [8.982, 2.022, 6.878], [10.392, 9.069, 9.128], [8.283, 5.19, 12.284], [7.2, 6.155, 10.257], [5.85, 9.701, 13.576], [2.26, 1.358, 7.393], [3.602, 4.779, 7.662], [3.718, 9.927, 8.886], [9.411, 1.101, 11.763], [2.317, 4.683, 5.47], [6.483, 2.382, 10.738], [1.859, -0.037, 16.518], [7.567, 8.204, 8.718], [1.594, 2.268, 6.244], [10.159, 4.002, 5.633], [4.715, 6.122, 5.741], [6.066, 3.047, 6.547], [4.095, 9.064, 11.806], [5.629, 0.116, 10.428], [0.318, 7.854, 8.152], [0.245, 6.421, 8.925], [4.354, 7.452, 13.827], [8.157, 9.908, 6.617], [-0.271, 5.602, 15.586], [4.162, 3.597, 8.604], [9.167, 2.675, 12.077], [5.294, 8.379, 12.875], [7.372, 3.883, 6.022], [3.384, 2.216, 8.205], [7.768, 0.681, 8.759], [3.17, 9.232, 7.51], [5.41, 7.195, 6.751], [3.985, 4.109, 10.112], [5.673, 4.968, 12.052], [3.054, 6.462, 13.55], [5.585, 6.609, 8.266], [2.811, 0.039, 6.616], [1.74, 9.934, 10.801], [9.612, 7.793, 7.031], [8.996, 4.578, 7.907], [4.389, 8.449, 6.819], [5.712, 3.369, 8.119], [5.363, 8.084, 10.114], [3.734, 0.124, 24.678], [2.5, 7.3, 19.805], [5.206, 0.125, 23.293], [5.515, 10.453, 20.874], [2.442, 8.882, 25.05], [7.727, 7.124, 23.098], [4.364, 10.298, 19.271], [6.257, 1.934, 21.431], [1.555, 5.273, 19.386], [7.73, 3.624, 23.1], [9.992, 10.424, 19.174], [3.734, 3.625, 24.68], [6.318, 5.378, 23.584], [3.838, 9.138, 21.423], [3.416, 5.045, 16.732], [5.202, 7.126, 23.29], [-0.365, 1.874, 25.101], [-0.365, 8.876, 25.103], [9.297, 5.818, 17.645], [2.074, 1.058, 19.072], [9.159, 3.927, 21.301], [8.958, 1.947, 20.631], [0.526, 4.065, 20.595], [2.481, 0.126, 23.092], [4.882, 8.874, 25.106], [0.992, 9.337, 21.299], [8.986, 3.624, 24.681], [8.59, 1.98, 17.901], [1.068, 5.379, 23.579], [0.864, 1.461, 21.473], [7.174, 0.106, 19.705], [9.009, 5.799, 21.564], [1.072, 1.877, 23.577], [-0.05, 7.128, 23.288], [5.285, 7.148, 19.701], [6.322, 1.875, 23.586], [5.906, 5.35, 21.492], [7.824, 4.098, 19.794], [7.818, 7.266, 20.959], [6.296, 5.408, 18.805], [5.206, 3.626, 23.294], [4.923, 6.069, 17.405], [1.07, 8.877, 23.576], [-0.045, 0.126, 23.287], [-0.367, 5.376, 25.103], [4.88, 5.376, 25.106], [4.235, 3.296, 16.307], [4.571, 3.65, 21.21], [8.984, 7.126, 24.68], [7.732, 0.119, 23.1], [7.8, 6.717, 18.994], [3.83, 1.761, 21.14], [6.024, 9.085, 17.132], [2.469, 0.286, 20.853], [2.479, 3.627, 23.096], [8.989, 0.123, 24.68], [7.693, 5.378, 25.054], [7.695, 1.877, 25.055], [9.659, 0.082, 21.122], [2.439, 5.381, 25.05], [2.701, 3.961, 18.33], [3.344, 0.634, 16.315], [6.32, 8.875, 23.584], [2.475, 7.135, 23.094], [-0.046, 3.628, 23.288], [2.443, 1.878, 25.049], [3.731, 7.127, 24.679], [4.883, 1.875, 25.106], [3.952, 7.122, 21.18], [6.062, 1.601, 17.613], [7.693, 8.875, 25.056], [7.216, 2.161, 19.331], [9.678, 7.95, 17.185], [5.66, 10.568, 15.586], [9.947, 1.173, 15.056], [9.064, 3.257, 14.984], [0.594, 8.454, 19.191], [7.992, 0.447, 15.78], [7.462, 4.831, 17.224], [4.237, 8.27, 18.098], [5.891, 1.989, 14.514], [3.223, 5.107, 20.898], [7.192, 2.846, 16.107], [3.908, 1.979, 18.15], [-0.072, 6.466, 19.249], [2.024, 9.106, 17.416], [8.076, 9.888, 17.722], [1.96, 9.768, 12.902], [0.026, 4.314, 18.011], [1.078, 3.124, 14.972], [0.702, 1.049, 16.858], [3.947, 3.161, 12.547], [0.888, 7.581, 15.794], [5.396, 1.399, 12.515], [1.204, 9.852, 15.115], [0.169, 2.184, 18.778], [3.398, 0.727, 13.463], [5.344, 3.538, 19.337], [9.104, 8.65, 20.818], [3.176, 2.612, 14.525], [6.424, 8.748, 21.553], [2.092, 6.499, 17.27]]}, "notes_on_the_results": {"known_limit": "Where our DFT code holds a lanthanide's 4f shell in the core, it uses pslibrary's PAW files with an added f projector. That projector was set by agreement with VASP, so a repeat in VASP isn't wholly independent. "}, "run_times": ["melt and quench of 2 cells with the learned potential PET-MAD, 64 runs (174 atoms): 2,479 to 5,408 s each on 4 vCPUs (AMD EPYC, Intel Xeon).", "r²SCAN relaxation in our DFT code, 127 runs (174 atoms): 151 to 1,354 s each on 16 vCPUs (AMD EPYC, Intel Xeon).", "HSE06 single point in our DFT code, 4 runs (174 atoms): 646 to 1,273 s each on 16 vCPUs (AMD EPYC, Intel Xeon)."]}